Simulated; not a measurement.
{"formula": "Mg5Sn4Bi", "space_group": "P4/mmm", "property": "orbital make-up of the electronic states", "method": {"name": "r²SCAN, with Löwdin's projections of the states", "program": "our DFT code", "known_error": "In our tests on 61 crystals, our DFT code and VASP agreed within 0.05 eV on a centre and 1 point on a share nine times in ten, but another choice of orbitals often changes a share by 10 to 60% of itself, and typically moves a centre by 0.1 eV, or by 0.3 for an early metal's d and 0.7 for a metal's p."}, "notes": ["Our DFT code projects the states on free atoms' orbitals, made orthogonal by Löwdin's method, and our own script averages over energy, so counts and shares are approximate.", "A shell's centre is the mean energy of the middle 80% of its filled states, over all its element's atoms, and its marks are the means around their 10% and 90% points. Its count includes its share of the bonds, so a formally empty shell has one too.", "Energies are from the Fermi level, and states are counted down to −17 eV. A shell may have gaps between its marks, so its centre is a mean and needn't be a level. Weight in a distant band can pull a mark far out, and the centre too.", "Densities of states are of both spins, and are converged to about 5%, except beside narrow peaks and in dips. Those at the Fermi level are averaged over about 0.1 eV, so beside a steep edge they take in its tail.", "The rest of the states lies in shells that aren't named, such as most elements' outer s, or in no orbital, as between the atoms. Most metals' empty p shells aren't projected on, so their neighbours' counts and shares take in part of that weight.", "These states are calculated without spin–orbit coupling, which would split Bi 6p and Sn 5p.", "The remaining notes are on the crystal's structure and ground state.", "r²SCAN puts grey tin, the reference for Sn, about 0.1 eV per atom too far below white tin, the metal (against the real difference in Mehl et al., arXiv:2010.07168). So a metal's formation energy can be about 0.1 eV too high for each Sn atom, as our fit to measured intermetallics also finds, with a wide scatter. That changes its energy above the hull only where elemental Sn is a competing phase."], "values": {"filled_shells": {"Sn 5s": {"electrons_per_atom": 1.8, "centre_eV": -7.17, "lower_mark_eV": -9.7, "upper_mark_eV": -2.2}, "Sn 5p": {"electrons_per_atom": 3.3, "centre_eV": -2.98, "lower_mark_eV": -6.7, "upper_mark_eV": -0.7}, "Bi 6s": {"electrons_per_atom": 1.9, "centre_eV": -11.26, "lower_mark_eV": -12.8, "upper_mark_eV": -6.0}, "Bi 6p": {"electrons_per_atom": 3.9, "centre_eV": -3.25, "lower_mark_eV": -6.2, "upper_mark_eV": -0.8}}, "states_at_the_fermi_level_per_eV_per_atom": 0.37, "mean_states_per_eV_per_atom_in_ranges_from_the_fermi_level": {"−1.5 to 0 eV": 0.38, "−0.3 to 0 eV": 0.37, "0 to 0.3 eV": 0.41, "0 to 1.5 eV": 0.44}, "shares_at_the_fermi_level_percent": {"Sn 5p": 49, "Bi 6p": 11, "Sn 5s": 8, "Bi 6s": 1, "the rest": 31}, "states_at_the_fermi_level_per_eV_per_atom_of_its_element": {"Sn 5s": 0.07, "Sn 5p": 0.46, "Bi 6s": 0.03, "Bi 6p": 0.43}}, "structure": {"cell": {"a": 3.373, "c": 21.204}, "sites": [["Mg", "1a", 0, 0, 0], ["Mg", "2g", 0, 0, 0.1971], ["Mg", "2g", 0, 0, 0.3929], ["Sn", "2h", 0.5, 0.5, 0.0986], ["Sn", "2h", 0.5, 0.5, 0.296], ["Bi", "1d", 0.5, 0.5, 0.5]], "relaxed_in": "r²SCAN", "starting_structure": "a calculated one from the Alexandria database"}, "ground_state": {"method": "r²SCAN", "program": "our DFT code", "energy_above_hull_meV_per_atom": 149, "magnetic_order": "none"}, "notes_on_the_results": {"notes": ["Within 1.5 eV of the Fermi level the density of states, per eV and atom and averaged over about 0.1 eV, is highest (0.48) at the upper end of that range. Within 1.5 eV of the Fermi level it is lowest (0.35) at −1.25 eV."]}, "run_times": {"this_property": ["Our DFT code, r²SCAN single point with density of states (10 atoms, 363 k-points, 1,444-point k-mesh for the density of states): 25 s on 16 vCPUs (AMD EPYC)."]}}